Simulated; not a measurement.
{"formula": "Cu2GeS3", "space_group": "Imm2", "property": "vacancy", "of": {"defect": "S vacancy", "site": ["S", "2b", 0, 0.5, 0.2591], "charge": 0}, "method": {"name": "r²SCAN supercell, relaxed in a fixed cell", "program": "dft", "known_error": "In 25 pure metals the vacancy's energy was 0.3 eV from the measured one on average and up to 1.1 eV off; no alloy or metallic compound was checked, and of magnetic compounds only two oxides, whose O vacancies were 0.3 and 0.9 eV too high."}, "notes": ["It is in a supercell of 54 atoms that repeats every 11.1 Å.", "In the compound the chemical potential of S is at most its element's, and wherever it is lower, the vacancy costs less by as much.", "An element's sites are numbered in the order in which the structure lists them.", "The remaining notes are on the crystal's structure and ground state.", "r²SCAN puts Cu's and Ag's filled d levels too high, so such a compound's gap is typically 0.6 to 1.1 eV too narrow, and can close."], "values": {"formation_energy_with_its_atom_put_in_its_element_eV": 1.63, "the_same_with_no_atom_moved_eV": 2.76, "element_as": "orthorhombic S₈ (space group Fddd)", "change_of_net_moment_muB": 0.0}, "structure": {"cell": {"a": 3.748, "b": 11.105, "c": 5.277}, "sites": [["Cu", "4d", 0, 0.3334, 0], ["Ge", "2a", 0, 0, 0.0304], ["S", "2b", 0, 0.5, 0.2591], ["S", "4d", 0, 0.1678, 0.2562]], "relaxed_in": "r²SCAN", "starting_structure": "a calculated one from the Materials Project"}, "ground_state": {"method": "r²SCAN", "program": "dft", "energy_above_hull_meV_per_atom": 11, "magnetic_order": "none"}, "notes_on_the_results": {"notes": ["Of the sites that DFT relaxed, the cheapest is S1.", "Relaxing moves the nearest atoms: 2 Cu by 0.48 Å outwards on average; 2 Ge by 0.40 Å inwards on average. The only distance that shortens by 0.4 Å or more, to under 3.6 Å, is Ge–Ge, from 3.75 to 3.23 Å.", "A learned potential (PET-OMat) gave DFT its first guesses. It also pushed the atoms around this vacancy to look for other minima, and the lowest that it reached in that way led DFT to a higher form. From the undistorted crystal, DFT reached the same energy. Also relaxed: S2, 0.12 eV higher (its largest move is Cu's 0.51 Å and its shortest new contact is Cu–Cu at 3.26 Å); S1 from a pushed guess, 0.34 eV higher (its largest move is Cu's 0.87 Å and its shortest new contact is Cu–Ge at 2.69 Å)."]}, "run_times": {"this_property": ["The learned potential PET-OMat, relaxations of a supercell with a vacancy (53 atoms, 2 defect positions): 41 s on 16 vCPUs (Intel Xeon).", "r²SCAN relaxation in a fixed cell, 6 runs (16 k-points): from 34 s (54 atoms, 5 steps) to 53 s (53 atoms, 7 steps) on 16 vCPUs (AMD EPYC), summing to 4.2 min.", "r²SCAN single point, 14 runs (53 atoms): from 19 s (16 k-points) to 2.8 min (144 k-points) on 16 vCPUs (AMD EPYC), summing to 13 min.", "r²SCAN single point, 2 runs (6 atoms): 7 s (144 k-points) and 27 s (1,296 k-points) on 4 vCPUs (AMD EPYC).", "Together these used 4.8 vCPU-hours.", "Its runs, timed or not, include those on the perfect crystal, but not any shared ones behind its element's energy."]}}